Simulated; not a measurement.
{"material": "amorphous SiO₂/largely crystalline HfO₂ with an oxide layer of 75% Tc and 25% Te", "family": "dipole layers between amorphous silica and largely crystalline hafnia", "design": {"dopant": "Te", "codopant": "Tc", "share": 75}, "added_cations_1e14_per_cm2": {"Tc": 5.44, "Te": 1.81}, "method": "Learned potentials made this structure. NEP89 quenched the two films, and PET-MAD relaxed them, and then, with every mass set to 25 u, melted the middle of the stack at 5000 K, held it at 3200 K for 4.5 ps, cooled it to 1400 K in 9 ps and then to 100 K, and relaxed it. r²SCAN at 500 eV (PAW, Γ point, dipole correction) then relaxed it for up to 12 steps, towards 0.12 eV/Å. Atoms tagged 0 stayed where the potentials put them, and those tagged 2 moved as one body. The undoped stacks' and crystalline oxides' values were calculated beforehand in the DFT code, with the same PAW files. A threshold shift is the vacuum step of a blank, which is the same stack with a layer of HfO₂, less this stack's. In trials with Tc alone, no chain of bonds joined the silica to the hafnia in 8 of 11 cells. The shift of such a cell is that of two separate faces with the oxide between them, and not of a bonded gate stack.", "check_against_measurements": "This method missed its check: for six elements, differences between mean shifts were 0.32 V off, where 0.25 was allowed and predicting no change gives 0.44. That supports a large change's direction, and not its size. The other quantities are unchecked. No measured shift was compared for Tc. No measured shift was compared for Te.", "limits": "There is no silicon channel, gate metal or fixed charge, and the layer was put at the interface by hand. The potentials have no explicit long-range electrostatics. PET-MAD's energies favour large dipoles more than r²SCAN's do, so it probably exaggerates differences between layers. The slab's free faces can set its gap. The melt's height is fixed by an assumed volume for each oxide, which the added thickness mostly repeats.", "note": "This is one small glass. Its step scatters from glass to glass by 0.6 to 1.2 V, depending on the layer, so only the mean of many is a prediction. A state's shares are as the DFT code divides it among the atoms, and another division would give other shares.", "zero_of_the_shifts": "The blank only adds HfO₂ to HfO₂, which should shift nothing, yet its vacuum step lies 0.26 ± 0.05 V from that of the stack with no layer, for an unknown cause. So the zero of these shifts is unsure by about that much, and those from the blank were mostly more negative than the measured ones.", "r2SCAN": {"vacuum_step_hafnia_less_silica_eV": -1.102, "slab_gap_eV": 1.652, "highest_filled_state_shares": {"Si": 0.0, "O": 0.95, "Hf": 0.04, "Te": 0.0, "Tc": 0.0}, "lowest_empty_state_shares": {"Si": 0.01, "O": 0.49, "Hf": 0.0, "Te": 0.0, "Tc": 0.5}, "threshold_shift_V": -1.203, "largest_force_left_eV_per_angstrom": 0.839, "dopants": {"Tc": {"effective_coordination_number": 3.92, "oxygen_bond_angstrom": 1.72, "share_of_its_oxygens_on_Si": 0.16, "share_of_its_oxygens_on_Hf": 0.24}, "Te": {"effective_coordination_number": 3.11, "oxygen_bond_angstrom": 1.917, "share_of_its_oxygens_on_Si": 0.33, "share_of_its_oxygens_on_Hf": 0.5}}, "Si_O_Si_bridges": 45, "oxygens_on_one_Si": 6, "O_O_bonds": 0}, "structure_from_the_learned_potentials": {"cell_angstrom": [10.5, 10.5, 32.0], "elements": "Si O Si Si Si O O Si O O Si O O O O O Si O Si O O O O Si O Si Si O O O O Si O O O Si Si Si O O O Si Si Si Si O Si O O O O O O Si O O Si O O O O O O O O O Si O O Si O O Hf Hf O O O O Hf O Hf O O O O O O O Hf O O O O Hf Hf O O O Hf Hf O O Hf Hf O O O Hf O O O O O O O Hf Hf O Hf O O O O O O O O Hf O Hf O Hf Hf O O Hf O Hf O Hf O Hf Hf O O Te O O O O O O Tc Tc O O O O O Tc O O O O O O O Te O O O Tc Tc O Tc O O", "tags": "000101000001100001110101011000110100001110110110101011000011010011101011212221211122111211212222122122212211221122212211112211121211211221221111111111111111111111111111111111111", "positions_angstrom": [[4.517, 4.554, 6.276], [3.075, 4.313, 6.969], [4.161, 9.939, 6.293], [6.866, 8.637, 12.181], [8.043, 7.101, 6.358], [4.19, 0.803, 10.35], [4.951, 3.144, 5.619], [3.866, 0.668, 8.774], [1.1, 3.578, 8.636], [8.564, 9.489, 8.724], [5.426, 1.963, 6.636], [10.005, 0.253, 10.521], [10.17, 1.883, 12.597], [9.339, 2.092, 8.364], [1.422, 2.11, 6.528], [8.844, 5.83, 5.762], [1.598, 0.598, 7.109], [5.997, 9.385, 13.332], [3.389, 1.233, 11.692], [7.791, 9.69, 11.372], [9.036, 8.365, 6.42], [5.729, 5.75, 12.314], [6.899, 2.22, 7.202], [9.802, 5.68, 14.085], [2.257, 0.732, 8.588], [5.354, 6.57, 10.976], [8.997, 9.5, 10.295], [7.51, 6.721, 7.856], [4.508, 1.939, 7.99], [8.569, 0.456, 6.467], [1.589, 7.504, 11.754], [0.166, 8.089, 12.21], [5.689, 4.797, 7.382], [2.268, 3.219, 14.262], [2.621, 10.382, 6.073], [6.006, 6.187, 8.155], [9.541, 4.578, 6.477], [8.461, 1.982, 6.983], [3.749, 6.593, 10.87], [5.924, 5.828, 9.699], [9.756, 8.148, 10.855], [9.264, 9.726, 7.257], [2.601, 3.872, 12.789], [2.969, 6.877, 12.251], [1.624, 3.633, 7.083], [1.815, 0.977, 11.491], [0.322, 0.545, 11.886], [5.227, 0.574, 5.821], [5.855, 8.098, 11.028], [0.638, 4.596, 6.218], [1.283, 3.876, 11.866], [5.017, 7.252, 7.434], [0.29, 9.646, 12.75], [4.413, 9.414, 13.57], [9.304, 4.631, 8.111], [4.519, 5.859, 5.285], [5.155, 7.275, 5.808], [0.322, 10.137, 7.302], [9.506, 7.94, 16.428], [3.845, 0.234, 12.862], [6.736, 7.377, 5.424], [10.26, 7.052, 13.386], [4.384, 8.617, 5.386], [4.37, 9.854, 7.932], [7.571, 7.361, 12.881], [9.616, 3.529, 10.545], [10.247, 3.416, 12.012], [8.979, 3.137, 5.961], [3.707, 8.01, 13.158], [10.008, 3.449, 8.996], [3.637, 2.806, 12.115], [9.532, 4.444, 13.033], [3.642, 2.898, 25.195], [1.942, 6.47, 22.635], [8.886, 1.487, 24.71], [3.644, 1.525, 26.67], [1.895, 4.016, 24.893], [0.11, 2.597, 22.981], [0.144, 2.901, 25.19], [7.092, 5.367, 22.828], [5.399, 1.306, 22.649], [4.092, 0.142, 19.829], [5.391, 1.487, 24.709], [3.64, 6.785, 26.64], [4.969, 5.863, 18.238], [0.154, 7.833, 23.127], [0.282, 5.312, 22.583], [1.897, 9.272, 24.881], [7.439, 8.973, 20.883], [3.422, 3.506, 19.219], [7.143, 4.346, 26.714], [5.404, 2.622, 21.132], [3.639, 4.343, 26.715], [0.146, 8.155, 25.161], [5.391, 5.494, 26.279], [8.891, 4.012, 24.898], [3.733, 0.129, 22.585], [3.649, 9.581, 26.699], [8.896, 0.231, 26.287], [0.147, 9.178, 21.573], [5.391, 4.013, 24.903], [0.145, 4.346, 26.708], [7.146, 8.152, 25.166], [3.779, 3.913, 21.27], [0.142, 6.785, 26.633], [5.388, 6.74, 24.687], [3.604, 2.651, 23.021], [8.898, 6.453, 22.571], [5.4, 9.27, 24.884], [1.895, 6.745, 24.683], [9.062, 10.314, 21.047], [0.533, 7.39, 19.008], [7.14, 1.527, 26.671], [0.147, 9.583, 26.699], [0.145, 1.526, 26.66], [8.81, 1.167, 22.566], [3.647, 8.153, 25.163], [7.14, 6.786, 26.642], [5.435, 6.684, 22.496], [3.633, 7.9, 23.001], [7.219, 7.87, 22.901], [2.754, 10.362, 17.541], [8.887, 6.742, 24.684], [7.149, 9.582, 26.705], [5.363, 8.375, 21.171], [1.616, 8.458, 15.866], [8.773, 2.557, 21.113], [1.894, 5.494, 26.272], [9.12, 7.814, 21.134], [7.14, 2.899, 25.196], [0.128, 0.093, 23.015], [7.103, 3.932, 21.369], [8.892, 5.493, 26.274], [1.72, 10.405, 21.038], [7.134, 2.595, 23.081], [5.398, 0.231, 26.288], [1.899, 1.489, 24.708], [10.394, 3.786, 21.242], [8.895, 9.27, 24.882], [1.898, 0.231, 26.285], [8.834, 5.063, 21.048], [1.861, 1.264, 22.588], [3.466, 9.136, 21.207], [5.388, 9.237, 17.712], [5.367, 5.209, 21.01], [1.871, 2.53, 18.917], [7.028, 4.149, 19.234], [8.379, 8.907, 18.835], [2.3, 5.887, 17.772], [6.954, 0.076, 22.34], [8.372, 5.922, 14.787], [0.412, 5.096, 15.159], [2.076, 6.726, 19.19], [6.713, 5.882, 13.928], [0.417, 3.696, 19.242], [5.664, 6.592, 15.002], [1.864, 2.706, 21.1], [10.435, 10.349, 17.44], [1.582, 0.665, 15.135], [9.051, 9.33, 17.274], [7.868, 10.144, 16.374], [6.583, 4.217, 14.072], [5.279, 1.499, 17.597], [1.913, 3.259, 16.934], [6.788, 0.169, 19.602], [3.284, 7.983, 19.208], [3.614, 5.357, 22.753], [0.805, 3.197, 15.463], [6.999, 7.025, 19.838], [4.048, 9.655, 15.15], [2.957, 5.437, 13.032], [5.368, 0.159, 18.604], [6.586, 5.777, 18.692], [1.804, 7.9, 21.214], [2.421, 9.919, 15.951], [2.225, 5.497, 20.568], [7.473, 6.083, 17.304]]}, "structure_after_r2SCAN": {"cell_angstrom": [10.5, 10.5, 32.0], "elements": "Si O Si Si Si O O Si O O Si O O O O O Si O Si O O O O Si O Si Si O O O O Si O O O Si Si Si O O O Si Si Si Si O Si O O O O O O Si O O Si O O O O O O O O O Si O O Si O O Hf Hf O O O O Hf O Hf O O O O O O O Hf O O O O Hf Hf O O O Hf Hf O O Hf Hf O O O Hf O O O O O O O Hf Hf O Hf O O O O O O O O Hf O Hf O Hf Hf O O Hf O Hf O Hf O Hf Hf O O Te O O O O O O Tc Tc O O O O O Tc O O O O O O O Te O O O Tc Tc O Tc O O", "tags": "000101000001100001110101011000110100001110110110101011000011010011101011212221211122111211212222122122212211221122212211112211121211211221221111111111111111111111111111111111111", "positions_angstrom": [[4.517, 4.554, 6.276], [3.075, 4.313, 6.969], [4.161, 9.939, 6.293], [6.85, 8.77, 12.171], [8.043, 7.101, 6.358], [4.157, 0.859, 10.356], [4.951, 3.144, 5.619], [3.866, 0.668, 8.774], [1.1, 3.578, 8.636], [8.564, 9.489, 8.724], [5.426, 1.963, 6.636], [10.014, 0.297, 10.5], [10.106, 1.91, 12.605], [9.339, 2.092, 8.364], [1.422, 2.11, 6.528], [8.844, 5.83, 5.762], [1.598, 0.598, 7.109], [5.95, 9.531, 13.285], [3.35, 1.334, 11.69], [7.784, 9.811, 11.359], [9.036, 8.365, 6.42], [5.757, 5.854, 12.336], [6.899, 2.22, 7.202], [9.74, 5.732, 14.039], [2.257, 0.732, 8.588], [5.375, 6.643, 10.97], [8.989, 9.56, 10.291], [7.51, 6.721, 7.856], [4.508, 1.939, 7.99], [8.569, 0.456, 6.467], [1.557, 7.543, 11.717], [0.14, 8.138, 12.18], [5.689, 4.797, 7.382], [2.403, 3.434, 14.416], [2.621, 10.382, 6.073], [6.006, 6.187, 8.155], [9.541, 4.578, 6.477], [8.461, 1.982, 6.983], [3.774, 6.697, 10.845], [5.929, 5.86, 9.707], [9.712, 8.195, 10.842], [9.264, 9.726, 7.257], [2.603, 3.973, 12.882], [2.962, 6.973, 12.21], [1.624, 3.633, 7.083], [1.777, 1.074, 11.489], [0.298, 0.602, 11.885], [5.227, 0.574, 5.821], [5.902, 8.162, 10.999], [0.638, 4.596, 6.218], [1.216, 3.955, 12.063], [5.017, 7.252, 7.434], [0.284, 9.689, 12.72], [4.369, 9.526, 13.558], [9.304, 4.631, 8.111], [4.519, 5.859, 5.285], [5.155, 7.275, 5.808], [0.322, 10.137, 7.302], [9.126, 10.15, 16.043], [3.796, 0.354, 12.877], [6.736, 7.377, 5.424], [10.193, 7.101, 13.335], [4.384, 8.617, 5.386], [4.37, 9.854, 7.932], [7.553, 7.529, 12.926], [9.656, 3.551, 10.55], [10.191, 3.452, 12.062], [8.979, 3.137, 5.961], [3.684, 8.134, 13.092], [10.008, 3.449, 8.996], [3.582, 2.903, 12.117], [9.384, 4.498, 13.012], [3.761, 4.02, 25.348], [2.038, 7.594, 22.78], [9.004, 2.609, 24.862], [3.763, 2.647, 26.822], [2.014, 5.138, 25.045], [0.222, 3.725, 23.126], [0.262, 4.023, 25.343], [7.213, 6.505, 22.935], [5.539, 2.468, 22.801], [4.142, 1.038, 19.734], [5.51, 2.609, 24.862], [3.759, 7.907, 26.793], [5.457, 7.127, 17.936], [0.278, 8.963, 23.267], [0.397, 6.428, 22.761], [2.016, 10.394, 25.034], [7.528, 10.097, 21.166], [3.509, 4.538, 19.373], [7.262, 5.468, 26.866], [5.553, 3.747, 21.244], [3.758, 5.465, 26.868], [0.264, 9.278, 25.314], [5.51, 6.616, 26.431], [9.01, 5.135, 25.051], [3.901, 1.27, 22.609], [3.767, 10.704, 26.852], [9.014, 1.353, 26.439], [0.253, 10.307, 21.718], [5.509, 5.135, 25.056], [0.264, 5.468, 26.86], [7.264, 9.274, 25.318], [3.913, 5.009, 21.395], [0.261, 7.907, 26.786], [5.507, 7.862, 24.84], [3.753, 3.779, 23.172], [9.038, 7.571, 22.719], [5.519, 10.392, 25.036], [2.014, 7.867, 24.835], [9.147, 11.44, 21.259], [0.784, 8.404, 18.968], [7.259, 2.65, 26.823], [0.266, 10.705, 26.852], [0.263, 2.649, 26.813], [8.939, 2.329, 22.728], [3.766, 9.275, 25.315], [7.259, 7.908, 26.794], [5.515, 7.767, 22.654], [3.693, 9.032, 23.142], [7.352, 9.0, 23.062], [2.701, 10.891, 17.445], [9.006, 7.864, 24.836], [7.268, 10.704, 26.857], [5.48, 9.45, 21.389], [1.461, 8.846, 16.132], [8.903, 3.696, 21.249], [2.013, 6.616, 26.424], [9.226, 8.933, 21.27], [7.259, 4.021, 25.349], [0.268, 1.223, 23.163], [7.236, 5.098, 21.456], [9.011, 6.615, 26.426], [1.843, 11.501, 21.182], [7.261, 3.755, 23.22], [5.516, 1.353, 26.44], [2.017, 2.611, 24.86], [10.545, 4.902, 21.383], [9.014, 10.392, 25.034], [2.017, 1.353, 26.438], [8.991, 6.2, 21.188], [2.007, 2.354, 22.744], [3.574, 10.204, 21.305], [5.529, 10.413, 17.583], [5.474, 6.35, 21.131], [2.002, 3.483, 19.1], [7.25, 5.468, 19.33], [8.941, 10.289, 18.85], [2.623, 6.768, 17.981], [7.07, 1.21, 22.56], [8.329, 6.003, 14.802], [0.375, 5.235, 15.092], [2.266, 7.693, 19.315], [6.661, 6.085, 13.988], [0.551, 4.644, 19.378], [5.685, 7.013, 14.951], [2.001, 3.783, 21.283], [10.519, 12.184, 17.369], [1.607, 0.822, 14.956], [9.089, 11.186, 17.388], [7.701, 12.195, 17.268], [6.269, 4.492, 14.339], [5.267, 2.675, 17.828], [1.974, 3.973, 17.046], [6.827, 1.107, 19.806], [3.561, 8.855, 19.439], [3.721, 6.485, 22.876], [0.928, 3.442, 15.623], [7.157, 8.376, 19.781], [3.994, 9.708, 15.148], [2.976, 5.547, 12.996], [5.518, 1.224, 18.634], [6.987, 7.069, 18.628], [1.886, 8.98, 21.293], [2.414, 10.197, 15.939], [2.247, 6.516, 20.746], [8.097, 7.306, 17.393]]}, "run_times": ["melt and quench of 2 cells with the learned potential PET-MAD, 64 runs (177 atoms): 2,347 to 5,969 s each on 4 vCPUs (AMD EPYC, Intel Xeon).", "r²SCAN relaxation, 125 runs (177 atoms): 145 to 1,381 s each on 16 vCPUs (AMD EPYC, Intel Xeon).", "HSE06 single point, 3 runs (177 atoms): 746 to 1,164 s each on 16 vCPUs (AMD EPYC)."]}